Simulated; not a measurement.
{"formula": "YCoC", "space_group": "P4/mmm", "property": "magnetic ground state among collinear orders", "method": {"name": "r²SCAN", "program": "dft", "known_error": "On metals of V to Ni other than oxides and halides in our tests, it told rightly whether a magnet has a net moment or is an antiferromagnet in 82 of 96, made strong magnets' net moments 14% too large on average, and gave moments to 13 of 22 that have no magnetic order. Its competing phases and elements may have used any of our builds. Put on one zero, their energies agreed within 0.13 meV per atom in nine of ten, but about one magnetic run in fifty ended in another state."}, "notes": ["The moments are spins alone, and a site's is that within a sphere whose radius is about 0.4 of its atom's shortest bond.", "r²SCAN puts the magnetic metals Cr, Fe and Co too low in energy beside many of their compounds, so one that has been made can seem unstable, most of all where that element is among its competing phases.", "Plain r²SCAN's moments in the antiferromagnetic metals that we tested were about right where the measured ones are large, but 1 to 2 μB too high where those are about 2 μB or less. Plain r²SCAN also gives moments, small or large, to many metals that have no magnetic order."], "caution": "Some of these results are doubtful; see the notes after them.", "structure": {"cell": {"a": 3.563, "c": 3.624}, "sites": [["Y", "1a", 0, 0, 0], ["Co", "1d", 0.5, 0.5, 0.5], ["C", "1c", 0.5, 0.5, 0]], "relaxed_in": "r²SCAN", "starting_structure": "a calculated one from the Alexandria database"}, "values": {"magnetic_order": "antiferromagnetic", "kind_of_order_is_decided_in_this_method": true, "net_moment_μB_per_formula_unit": 0.0, "site_moments_μB": {"Co": [1.27, -1.27]}, "list_of_orders": [{"order": "the ground state's order (spins opposed in all of the Co–Co pairs at 3.55 Å, all at 3.63 Å and none at 5.03 Å)", "energy_meV_per_magnetic_atom": -55}, {"order": "spins opposed in 3/4 of the Co–Co pairs at 3.55 Å, all at 3.63 Å and half at 5.03 Å", "energy_meV_per_magnetic_atom": -48}, {"order": "spins opposed in none of the Co–Co pairs at 3.55 Å, all at 3.63 Å and none at 5.03 Å", "energy_meV_per_magnetic_atom": -48}, {"order": "spins opposed in half of the Co–Co pairs at 3.55 Å, all at 3.63 Å and all at 5.03 Å", "energy_meV_per_magnetic_atom": -46}, {"order": "parallel spins", "energy_meV_per_magnetic_atom": 0}]}, "ground_state": {"method": "r²SCAN", "program": "dft", "energy_above_hull_meV_per_atom": 67}, "notes_on_the_results": {"notes": ["By their coarse meshes of k-points, the list's energies can be several meV off.", "The crystal lies 67 meV per atom above another structure of this formula, one from the Materials Project in space group P4_2/mmc.", "Spins are opposed in all of the Co–Co pairs at 3.56 Å and in all at 3.62 Å. The spins form alternating (111) layers, 2.1 Å apart.", "This is the lowest state found from ten collinear starts. The list's distances and energies, per Co, are from rougher runs with fewer k-points, on the structure relaxed from parallel spins. With the two compared states relaxed and with the full k-points, this state lies 56 meV per Co below parallel spins. The list leaves out further states, from −44 up."]}}